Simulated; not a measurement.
{"formula": "KSrSmBr6", "space_group": "P-31c", "property": "Bader charges", "method": {"name": "r²SCAN+rVV10, with Bader's analysis of the density", "program": "our DFT code", "known_error": "In our tests on ten compounds of lanthanides with 4f in the core, our DFT code's charge on the lanthanide was 0.03 to 0.08 e higher than VASP's, and no other element's differed by more."}, "notes": ["A Bader charge is not an oxidation state: in a salt it's usually smaller, and in an alloy it also counts how the atoms share the space.", "Our own script averages the atoms' charges, and gives any maximum of the density on a bond between two like atoms of a non-metal or metalloid to those atoms.", "The remaining notes are on the crystal's structure and ground state.", "Sm is calculated as trivalent, with its 4f electrons held in the core, so their moment and levels are left out. Its PAW file is pslibrary's, regenerated with an added f projector that was set by agreement with VASP.", "Sm's empty 4f level may really lie below the conduction band, and narrow the gap.", "The gap in r²SCAN+rVV10 is usually too narrow, unless a real 4f level lies inside it."], "values": {"mean_charges_e": {"K": 0.86, "Sr": 1.59, "Sm": 2.04, "Br": -0.75}, "mean_basin_volumes_Å3": {"K": 22.4, "Sr": 19.6, "Sm": 18.1, "Br": 44.8}}, "structure": {"cell": {"a": 7.643, "c": 13.356}, "sites": [["K", "2b", 0, 0, 0], ["Sr", "2c", "1/3", "2/3", 0.25], ["Sm", "2d", "2/3", "1/3", 0.25], ["Br", "12i", 0.018, 0.3713, 0.6273]], "relaxed_in": "r²SCAN+rVV10", "starting_structure": "a calculated one from the Alexandria database"}, "ground_state": {"method": "r²SCAN+rVV10", "program": "our DFT code", "energy_above_hull_meV_per_atom": 52, "magnetic_order_without_4f_moments": "none"}, "notes_on_the_results": {"notes": ["The basins leave out 3% of the cell, where the density is under 0.001 electrons per bohr³."]}, "run_times": {"this_property": ["Our DFT code, r²SCAN+rVV10 single point with Bader charges (18 atoms, 75 k-points): 15 s on 16 vCPUs (Intel Xeon)."]}}